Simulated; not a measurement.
{"formula": "CuAuGa2O4", "space_group": "P-6m2", "property": "point defect", "of": {"defect": "Si on Ga's site"}, "method": {"name": "r²SCAN supercell at one k-point, searched from several starting structures in PBEsol, corrected for its size, and set against HSE06's band edges", "program": "VASP 6.6.1, with our DFT code for the band edges and the permittivity, and pydefect 0.10.1 for the correction"}, "notes": ["Charges from +1 to −1 were calculated, in a supercell of 96 atoms whose images lie 10.3 Å apart. There, at one mean-value k-point, away from Γ, VASP relaxed nine defect structures with PBEsol, and then, with r²SCAN, the best at each charge that the defect held. A relaxation stops, often at its first step in the second functional, once it is predicted to gain under 4 meV more in the first or 8 meV in the second, and that gain is counted. One that runs out of steps may have up to 50 meV left. The size correction (after Kumagai and Oba) uses a static permittivity of 8.1 to 12.3 by axis.", "Only the nearest neighbours are listed, so longer bonds may be left out.", "The remaining notes are on the crystal's structure and ground state.", "r²SCAN binds monovalent Cu in oxides too weakly against divalent Cu and the metal, by about 0.1 eV for each Cu atom in our test against measurement. So it makes Cu₂O unstable against CuO and Cu, though the real one is stable.", "r²SCAN puts Cu's and Ag's filled d levels too high, so such a compound's gap is typically 0.8 to 1.5 eV too narrow, and can close."], "caution": "Some of these results are doubtful; see the notes after them.", "structure": {"cell": {"a": 2.986, "c": 11.879}, "sites": [["Cu", "1a", 0, 0, 0], ["Au", "1d", "1/3", "2/3", 0.5], ["Ga", "2i", "2/3", "1/3", 0.2402], ["O", "2g", 0, 0, 0.1556], ["O", "2h", "1/3", "2/3", 0.3236]], "relaxed_in": "r²SCAN", "starting_structure": "a calculated one from the Open Quantum Materials Database"}, "values": {"host_band_gap_eV": 1.49, "stable_charges": [1, 0], "further_charges_may_be_stable": true, "transition_levels": [{"charges": "+1/0", "above_valence_band_eV": 1.44, "below_conduction_band_eV": 0.05, "kind": "shallow donor"}], "formation_energy_with_fermi_level_at_valence_band_top_eV": {"+1": 1.11, "0": 2.55}, "formation_energy_with_fermi_level_in_mid_gap_eV": 1.86, "growth_for_these_energies": {"favours_the_defect": "most", "chemical_potentials_from_elements_at_0_K_eV": {"Si": -6.26, "Ga": -3.11}, "in_equilibrium_with": ["the phases into which the crystal would decompose, in its place", "elemental Au", "solid CuO from the Materials Project", "solid Ga₂O₃ from the Materials Project", "solid CuAu₂ from Alexandria", "solid SiO₂ from the Materials Project"]}}, "ground_state": {"method": "r²SCAN", "program": "our DFT code", "energy_above_hull_meV_per_atom": 77, "magnetic_order": "none"}, "notes_on_the_results": {"notes": ["Aligned by the mean electrostatic potential, HSE06's valence-band top lies 0.51 eV below r²SCAN's, and its conduction-band bottom 0.31 eV above r²SCAN's, whose gap is 0.67 eV with the supercell's settings. These values leave out spin–orbit coupling, which narrows the ground state's gap by 0.09 eV. Unless it is said below, a deep level stays put while those edges move, so its depth changes by that edge's shift.", "The level (+1/0) is shallow: no deeper state of its electron was found by a search that began in PBEsol, and a hydrogen-like model with a calculated band mass of 0.46 free-electron masses binds it by roughly 0.054 eV.", "At a charge of +1, it has 6 O at 1.82 Å, where Ga had 6 O at 1.99 Å.", "These energies put the crystal 77 meV per atom above its competing phases of other formulas, so it is taken as level with them, which narrows the chemical potentials' range or fixes them.", "At a charge of −1 the extra electrons spread widely from each of the search's usual starting structures that settled in PBEsol, whose conduction band lies too low. So three distorted starting structures were relaxed again at a k-point where that band lies 0.86 eV higher. None gave a settled structure with those electrons localised in the gap. A DX centre isn't ruled out.", "O₂ is taken as no richer than at 1000 K and 1 bar, and all else is at 0 K. No growth is in equilibrium with so unstable a crystal. Its own atoms' chemical potentials are on average 0.08 eV higher than those that are used, and one element's may be many times that, which would shift the formation energies, but not the levels."], "on_the_method": {"known_error": "Twenty donors' levels were 0.15 eV from measured ones on average, but the seven deeper than 0.1 eV were 0.4 off and the worst 1.4; formation energies were 0.5 eV off for Schottky and Frenkel pairs, nearly all in halides, and a like calculation of neutral oxygen vacancies was 0.8 eV off."}}, "run_times": {"this_property": ["Our DFT code, r²SCAN single point (8 atoms, 128 k-points): 10 s on 4 vCPUs (Intel Xeon).", "Our DFT code, HSE06 single point with band energies (8 atoms, 243 k-points, bands at 2 k-points): 48 s on 16 vCPUs (Intel Xeon).", "Our DFT code, r²SCAN single point with band energies (8 atoms, 300 k-points, bands at 4 k-points): 9 s on 4 vCPUs (Intel Xeon).", "Our DFT code, r²SCAN DFPT Γ-point phonons, permittivity and Born charges with their ground state (8 atoms, 243 k-points, further k-points of its own for the field's response): 52 s on 16 vCPUs (Intel Xeon).", "pydefect, finite-size charge corrections, 8 runs: 2 to 3 s each on 4 vCPUs (Intel Xeon), summing to 20 s.", "Its runs, timed or not, include those on the perfect crystal, and any on an element, but not those behind its hull of competing phases."]}}